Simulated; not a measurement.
{"formula": "TlCr5Se8", "space_group": "C2/m", "property": "the gap and the moments in a hybrid functional", "method": {"name": "a hybrid functional, starting from the crystal as relaxed in r²SCAN", "program": "dft", "settings": {"hybrid": "r2SCANh"}, "run_in": "r²SCANh", "as_run": ["The DFT code calculated the crystal as relaxed in r²SCAN, with no atom moved and in its magnetic order, in r²SCANh, which has 10% exact exchange at every range, with the rest of exchange and correlation from r²SCAN."], "in_general": "Bands and any moments are made self-consistent in the hybrid from the ground state's magnetic order, with atoms held and without spin–orbit coupling. The less a crystal screens, the more exact exchange it needs. In our tests against 125 nonmagnetic solids' measured gaps, HSE06 was mostly nearer where PBE0 gave under 5 eV, which averaged 0.5 too wide. PBE0 was nearer above. Beyond 6.5 eV both fell short. The DFT code gives the levels and the moments, and our own scripts find the band edges among them.", "caveats": ["Spin–orbit coupling, which is left out, may narrow this gap. In our tests on 202 insulators with thallium, pooled over methods from PBE and r²SCAN to hybrids and G₀W₀, it took 0.15 eV off the gap in the median, and up to 1.0."]}, "notes": ["The DFT code calculated the crystal as relaxed in r²SCAN, with no atom moved and in its magnetic order, in r²SCANh, which has 10% exact exchange at every range, with the rest of exchange and correlation from r²SCAN."], "values": {"band_gap_by_r²SCANh_in_eV": 1.01}, "structure": {"cell": {"a": 18.949, "b": 3.665, "c": 9.089, "beta": 105.32}, "sites": [["Tl", "2a", 0, 0, 0], ["Cr", "2d", 0, 0.5, 0.5], ["Cr", "4i", 0.1578, 0, 0.4743], ["Cr", "4i", 0.2044, 0, 0.8343], ["Se", "4i", 0.0761, 0, 0.6515], ["Se", "4i", 0.2619, 0, 0.3441], ["Se", "4i", 0.3299, 0, 0.0109], ["Se", "4i", 0.4164, 0, 0.6775]], "relaxed_in": "r²SCAN", "starting_structure": "a measured one from the Crystallography Open Database"}, "notes_on_the_results": {"notes": ["Band gap (r²SCANh): 1.01 eV, indirect, from the zone-boundary point k = (0, 0, 0.5) to a point near k = (1, 0.47, −0.5). Both edges belong to the majority spin. The least direct gap within one spin is 1.13 eV, at a point near k = (0, 0.16, 0). Spin–orbit coupling, which is left out, may narrow this gap. In our tests on 202 insulators with thallium, pooled over methods from PBE and r²SCAN to hybrids and G₀W₀, it took 0.15 eV off the gap in the median, and up to 1.0. r²SCAN's own gap is 0.42 eV, from the zone-boundary point k = (1, 0, −0.5) to a point near k = (1, 0.47, −0.5), and its least direct gap within one spin is 0.65 eV. Here k is in the reciprocal axes of the conventional cell.", "Moments in r²SCANh: Cr1 2.95 (2.89 before), Cr2 3.00 (2.94 before), Cr3 3.00 (2.94 before), Se3 0.17 (0.15 before) μB, with a net moment of 15.00 μB per formula unit."]}, "run_times": {"this_calculation": ["r²SCANh single point (14 atoms, 36 k-points, spin-polarised): 38 s on 16 vCPUs (AMD EPYC).", "r²SCANh single point with band energies (14 atoms, 36 k-points, bands at 10 k-points, spin-polarised): 82 s on 16 vCPUs (AMD EPYC).", "Together these used 32 vCPU-minutes."]}}